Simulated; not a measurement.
{"formula": "HfGa", "space_group": "Pbcm", "property": "orbital make-up of the electronic states", "method": {"name": "r²SCAN, with Löwdin's projections of the states", "program": "our DFT code", "known_error": "In our tests on 61 crystals, our DFT code and VASP agreed within 0.05 eV on a centre and 1 point on a share nine times in ten, but another choice of orbitals often changes a share by 10 to 60% of itself, and typically moves a centre by 0.1 eV, or by 0.3 for an early metal's d and 0.7 for a metal's p."}, "notes": ["Our DFT code projects the states on free atoms' orbitals, made orthogonal by Löwdin's method, and our own script averages over energy, so counts and shares are approximate.", "A shell's centre is the mean energy of the middle 80% of its filled states, over all its element's atoms, and its marks are the means around their 10% and 90% points. Its count includes its share of the bonds, so a formally empty shell has one too.", "Energies are from the Fermi level, and states are counted down to −17 eV. A shell may have gaps between its marks, so its centre is a mean and needn't be a level. Weight in a distant band can pull a mark far out, and the centre too.", "Densities of states are of both spins, and are converged to about 5%, except beside narrow peaks and in dips. Those at the Fermi level are averaged over about 0.1 eV, so beside a steep edge they take in its tail.", "The rest of the states lies in shells that aren't named, such as most elements' outer s, or in no orbital, as between the atoms. Most metals' empty p shells aren't projected on, so their neighbours' counts and shares take in part of that weight.", "These states are calculated without spin–orbit coupling, which would split Hf 5d.", "The remaining notes are on the crystal's structure and ground state.", "A real form can lie above another if it is made at high pressure or temperature. DFT can also misrank two forms, as r²SCAN puts rutile above anatase, and hcp Co above bcc."], "values": {"filled_shells": {"Hf 5d": {"electrons_per_atom": 3.0, "centre_eV": -2.05, "lower_mark_eV": -6.0, "upper_mark_eV": -0.5}, "Ga 4s": {"electrons_per_atom": 1.0, "centre_eV": -6.74, "lower_mark_eV": -9.7, "upper_mark_eV": -3.1}, "Ga 4p": {"electrons_per_atom": 2.3, "centre_eV": -2.88, "lower_mark_eV": -7.3, "upper_mark_eV": -0.8}}, "states_at_the_fermi_level_per_eV_per_atom": 0.4, "mean_states_per_eV_per_atom_in_ranges_from_the_fermi_level": {"−1.5 to 0 eV": 0.69, "−0.3 to 0 eV": 0.32, "0 to 0.3 eV": 0.5, "0 to 1.5 eV": 0.43}, "shares_at_the_fermi_level_percent": {"Hf 5d": 76, "Ga 4p": 18, "Ga 4s": 1, "the rest": 4}, "states_at_the_fermi_level_per_eV_per_atom_of_its_element": {"Hf 5d": 0.61, "Ga 4s": 0.01, "Ga 4p": 0.15}}, "structure": {"cell": {"a": 9.15, "b": 8.503, "c": 5.639}, "sites": [["Hf", "4c", 0.111, 0.25, 0], ["Hf", "4d", 0.1942, 0.6346, 0.25], ["Hf", "4d", 0.3833, 0.0259, 0.25], ["Ga", "4c", 0.5642, 0.25, 0], ["Ga", "4d", 0.0868, 0.9508, 0.25], ["Ga", "4d", 0.3495, 0.3655, 0.25]], "relaxed_in": "r²SCAN", "starting_structure": "a measured one from the Crystallography Open Database"}, "ground_state": {"method": "r²SCAN", "program": "our DFT code", "energy_above_hull_meV_per_atom": 29, "magnetic_order": "none"}, "notes_on_the_results": {"notes": ["Within 1.5 eV of the Fermi level the density of states, per eV and atom and averaged over about 0.1 eV, is highest (0.90) at −0.95 eV. It stays above half of that from −2.43 to −0.38 eV, which reaches beyond those 1.5 eV. Within 1.5 eV of the Fermi level it is lowest (0.29) at +1.10 eV.", "The remaining notes are on the crystal's structure and ground state.", "The crystal lies 29 meV per atom above another structure of this formula, one built by analogy with a form of ZrGa, in space group I4_1/amd."]}, "run_times": {"this_property": ["Our DFT code, r²SCAN single point with density of states (24 atoms, 112 k-points, 672-point k-mesh for the density of states): 2.3 min on 16 vCPUs (AMD EPYC)."]}}